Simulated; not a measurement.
{"pair": "As–Pd", "atomic_numbers": [33, 46], "series": ["Short-range repulsion between As and another atom", "Short-range repulsion between Pd and another atom"], "about": "The energy of two neutral atoms as they're pushed together, over that of the separate atoms in the same method. It sets how an ion scatters and slows in plasma etching, sputtering and implantation. Each value is that of the lowest electronic state found with the nuclei at rest. A real collision can be too fast to stay in that state, and can eject electrons, and in a solid the neighbours change the last few eV.", "method": "All-electron calculations in PySCF, spin-unrestricted, with scalar relativity (spin-free X2C), Gaussian nuclei, density fitting and no spin–orbit coupling. The basis is Dyall's uncontracted all-electron triple-zeta one, to which we added even-tempered diffuse functions, and d and f functions in its gaps. It has no counterpoise correction. Of the functionals, r²SCAN is the main one, and only ωB97M-V has a term for dispersion.", "search": "At each distance r²SCAN searched the spins and the numbers of filled σ, π, δ and φ orbitals, in the like double-zeta basis, with real orbitals and the symmetry C2v. It moved one electron at a time, tried the neighbouring distances' configurations and orbitals, and tried opposite spins on the two atoms. The other methods ranked up to twelve of its configurations within 2 eV of its lowest, in that basis. Its own lowest few and each of theirs were then run in the triple-zeta basis, where each method gives its lowest. They all start from r²SCAN's orbitals, so they can miss a state that it puts higher or lacks, as where Hartree–Fock would part the two spins further, or slide into another of the same symmetry. No solution's stability was tested, so one may be a saddle point, and too high. For each free atom, up to eight within 2 eV were run in every method. A d-block atom was also run from every high-spin filling of its s and d orbitals, and of their hybrids. Under about 100 eV, Hartree–Fock then made a like search of its own for the pair, and gives the lower of its two results. MP2 and CCSD(T) weren't run on that search's states.", "correlated_methods": "CCSD(T) is unrestricted MP2 in the triple-zeta basis, plus the difference between CCSD(T) and MP2 in the double-zeta one, without its highest empty orbitals. For the pair it's the lowest over the configurations that are lowest in r²SCAN, ωB97M-V or MP2. A run with an amplitude over 0.6 has broken down, and isn't counted, for the pair or for an atom. CCSD(T) also needs the same Hartree–Fock determinant in both bases. So under 100 eV it isn't given where a jump in the difference between their MP2 correlation energies suggests otherwise, as at about 0.2% of points. MP2 and CCSD(T) correlate the outer 33 of the 79 electrons, and are given only at distances where a gap still lies between those and the rest. In MP2 tests of four heavy pairs that freeze shallow shells, that raised the repulsion by up to 4% at 20 to 110 eV, and by up to 16% at a few eV.", "formulas": "ZBL, Kr–C and Molière aren't calculations of this pair. They're the general screened Coulomb formulas that simulators of sputtering and implantation use, with the last two on Firsov's screening length, as in SDTrimSP's manual (Mutzke et al., report IPP 2019-02).", "numerical_checks": "A sample of 89 pairs was searched again, about twice as widely. Atoms with open d shells are the hardest to search, and there is one such atom in 39 of those pairs, and two in 14. Of the sample's 1845 distances, the second search was over 0.05 eV lower at 5 (at worst by 0.08 eV, for Mg–La at 2.2 Å, or 4% of its energy of 2.11 eV), and the first at 4 (at worst by 0.12 eV, for Br–Zr at 2 Å, or 7.1% of its energy of -1.67 eV). At 24 test geometries of 12 pairs, a much finer grid, exact integrals on the same density, and dropping fewer nearly dependent functions each moved r²SCAN's repulsion by at most 0.004 eV, and at most 0.7%.", "lab_check": "This sort of pair hasn't been checked against measurements, which we have only for pairs of noble gases. Pairs of noble gases missed our check against 26 curves of 14 pairs, which were fitted to the scattering of fast beams between 1954 and 1974, and mostly come from one review (Leonas, Sov. Phys. Usp. 15, 266 (1973)). At the middles of those curves, from 0.4 to 78 eV, r²SCAN's closest approach is off by a mean 5.4% (the mark was 5%, the signed mean is +3.7% and the worst 13%), CCSD(T)'s by 5.4% and the ZBL formula's by 9.7%. In its changes between pairs, of a mean 0.61 Å, r²SCAN is off by 21% (the mark was a third), with the right sign in 219 of the 222 over 0.1 Å.", "free_atoms_in_r²SCAN": {"As": {"spin": 3, "highest_filled_level_eV": -6.31}, "Pd": {"spin": 0, "highest_filled_level_eV": -4.03, "spin_in_other_methods": {"Hartree–Fock": 2}}}, "energies_eV": [{"distance_Å": 0.3, "r²SCAN": 9387.2, "LDA": 9365.0, "PBE0": 9383.1, "ωB97M-V": 9388.5, "Hartree–Fock": 9400.3, "ZBL": 9533.5, "Kr–C": 9186.3, "Molière": 9683.6}, {"distance_Å": 0.35, "r²SCAN": 6269.9, "LDA": 6251.4, "PBE0": 6266.0, "ωB97M-V": 6270.6, "Hartree–Fock": 6277.9, "ZBL": 6403.3, "Kr–C": 6173.4, "Molière": 6798.5}, {"distance_Å": 0.4, "r²SCAN": 4394.8, "LDA": 4379.4, "PBE0": 4391.8, "ωB97M-V": 4395.8, "Hartree–Fock": 4401.9, "ZBL": 4450.4, "Kr–C": 4282.3, "Molière": 4924.0}, {"distance_Å": 0.45, "r²SCAN": 3162.9, "LDA": 3150.6, "PBE0": 3161.4, "ωB97M-V": 3164.4, "Hartree–Fock": 3171.7, "MP2": 3165.7, "CCSD(T)": 3166.5, "ZBL": 3179.0, "Kr–C": 3047.5, "Molière": 3646.5}, {"distance_Å": 0.5, "r²SCAN": 2249.2, "LDA": 2239.8, "PBE0": 2247.9, "ωB97M-V": 2250.4, "Hartree–Fock": 2253.8, "MP2": 2249.4, "CCSD(T)": 2249.9, "ZBL": 2322.1, "Kr–C": 2215.2, "Molière": 2745.0}, {"distance_Å": 0.6, "r²SCAN": 1205.7, "LDA": 1199.2, "PBE0": 1205.3, "ωB97M-V": 1207.0, "Hartree–Fock": 1209.1, "MP2": 1205.2, "CCSD(T)": 1205.6, "ZBL": 1305.3, "Kr–C": 1231.8, "Molière": 1610.3}, {"distance_Å": 0.7, "r²SCAN": 704.8, "LDA": 699.9, "PBE0": 704.9, "ωB97M-V": 706.1, "Hartree–Fock": 708.4, "MP2": 704.5, "CCSD(T)": 704.9, "ZBL": 773.3, "Kr–C": 722.0, "Molière": 975.2}, {"distance_Å": 0.8, "r²SCAN": 433.8, "LDA": 429.7, "PBE0": 434.1, "ωB97M-V": 435.0, "Hartree–Fock": 437.7, "MP2": 433.7, "CCSD(T)": 434.2, "ZBL": 476.3, "Kr–C": 439.9, "Molière": 603.6}, {"distance_Å": 0.9, "r²SCAN": 272.2, "LDA": 268.7, "PBE0": 272.6, "ωB97M-V": 273.4, "Hartree–Fock": 276.4, "MP2": 272.3, "CCSD(T)": 272.8, "ZBL": 302.4, "Kr–C": 275.9, "Molière": 379.8}, {"distance_Å": 1.0, "r²SCAN": 169.3, "LDA": 166.5, "PBE0": 169.9, "ωB97M-V": 170.9, "Hartree–Fock": 173.7, "MP2": 169.1, "CCSD(T)": 170.0, "ZBL": 196.9, "Kr–C": 176.9, "Molière": 241.9}, {"distance_Å": 1.1, "r²SCAN": 103.4, "LDA": 101.3, "PBE0": 104.0, "ωB97M-V": 104.9, "Hartree–Fock": 106.8, "MP2": 103.3, "CCSD(T)": 104.0, "ZBL": 131.0, "Kr–C": 115.2, "Molière": 155.7}, {"distance_Å": 1.2, "r²SCAN": 62.99, "LDA": 61.24, "PBE0": 63.58, "ωB97M-V": 64.3, "Hartree–Fock": 65.9, "MP2": 62.94, "CCSD(T)": 63.49, "ZBL": 88.86, "Kr–C": 76.03, "Molière": 101.0}, {"distance_Å": 1.3, "r²SCAN": 38.14, "LDA": 36.65, "PBE0": 38.71, "ωB97M-V": 39.36, "Hartree–Fock": 40.88, "MP2": 38.14, "CCSD(T)": 38.64, "ZBL": 61.34, "Kr–C": 50.66, "Molière": 66.03}, {"distance_Å": 1.4, "r²SCAN": 22.7, "LDA": 21.16, "PBE0": 23.26, "ωB97M-V": 23.84, "Hartree–Fock": 25.4, "MP2": 22.65, "CCSD(T)": 23.22, "ZBL": 43.02, "Kr–C": 34.03, "Molière": 43.41}, {"distance_Å": 1.5, "r²SCAN": 12.99, "LDA": 11.44, "PBE0": 13.53, "ωB97M-V": 14.07, "Hartree–Fock": 15.7, "MP2": 12.81, "CCSD(T)": 13.42, "ZBL": 30.62, "Kr–C": 23.0, "Molière": 28.68}, {"distance_Å": 1.6, "r²SCAN": 6.787, "LDA": 5.326, "PBE0": 7.379, "ωB97M-V": 7.882, "Hartree–Fock": 9.566, "MP2": 6.624, "CCSD(T)": 7.213, "ZBL": 22.09, "Kr–C": 15.63, "Molière": 19.04}, {"distance_Å": 1.8, "r²SCAN": 0.491, "LDA": -0.778, "PBE0": 1.071, "ωB97M-V": 1.521, "Hartree–Fock": 3.218, "MP2": 0.465, "CCSD(T)": 0.94, "ZBL": 11.91, "Kr–C": 7.312, "Molière": 8.481}, {"distance_Å": 2.0, "r²SCAN": -1.723, "LDA": -2.793, "PBE0": -1.24, "ωB97M-V": -0.829, "Hartree–Fock": 0.746, "MP2": -1.446, "CCSD(T)": -1.225, "ZBL": 6.674, "Kr–C": 3.467, "Molière": 3.825}, {"distance_Å": 2.2, "r²SCAN": -2.312, "LDA": -3.088, "PBE0": -1.866, "ωB97M-V": -1.493, "Hartree–Fock": -0.141, "MP2": -1.679, "CCSD(T)": -1.664, "ZBL": 3.86, "Kr–C": 1.661, "Molière": 1.743}], "closest_approach": {"about": "The turning point of a head-on collision with that energy in the centre-of-mass frame, by interpolating each method's energies.", "values": [{"energy_eV": 1, "distance_Å": {"r²SCAN": 1.773, "LDA": 1.716, "PBE0": 1.804, "ωB97M-V": 1.83, "Hartree–Fock": 1.969, "MP2": 1.769, "CCSD(T)": 1.796, "ZBL": 2.73, "Kr–C": 2.339, "Molière": 2.343}, "formulas'_errors_in_%_of_r²SCAN's_distance": {"ZBL": 54.0, "Kr–C": 32.0, "Molière": 32.2}, "of_the_methods_but_Hartree–Fock": {"spread_in_%_of_r²SCAN's_distance": 6.4, "against_ZBL": "all stop the atoms closer together"}}, {"energy_eV": 3, "distance_Å": {"r²SCAN": 1.695, "LDA": 1.655, "PBE0": 1.715, "ωB97M-V": 1.732, "Hartree–Fock": 1.812, "MP2": 1.69, "CCSD(T)": 1.709, "ZBL": 2.295, "Kr–C": 2.039, "Molière": 2.062}, "formulas'_errors_in_%_of_r²SCAN's_distance": {"ZBL": 35.4, "Kr–C": 20.3, "Molière": 21.6}, "of_the_methods_but_Hartree–Fock": {"spread_in_%_of_r²SCAN's_distance": 4.6, "against_ZBL": "all stop the atoms closer together"}}, {"energy_eV": 10, "distance_Å": {"r²SCAN": 1.542, "LDA": 1.52, "PBE0": 1.552, "ωB97M-V": 1.56, "Hartree–Fock": 1.591, "MP2": 1.54, "CCSD(T)": 1.549, "ZBL": 1.859, "Kr–C": 1.717, "Molière": 1.759}, "formulas'_errors_in_%_of_r²SCAN's_distance": {"ZBL": 20.5, "Kr–C": 11.3, "Molière": 14.0}, "of_the_methods_but_Hartree–Fock": {"spread_in_%_of_r²SCAN's_distance": 2.6, "against_ZBL": "all stop the atoms closer together"}}, {"energy_eV": 30, "distance_Å": {"r²SCAN": 1.347, "LDA": 1.337, "PBE0": 1.351, "ωB97M-V": 1.355, "Hartree–Fock": 1.365, "MP2": 1.347, "CCSD(T)": 1.35, "ZBL": 1.506, "Kr–C": 1.432, "Molière": 1.489}, "formulas'_errors_in_%_of_r²SCAN's_distance": {"ZBL": 11.8, "Kr–C": 6.3, "Molière": 10.6}, "of_the_methods_but_Hartree–Fock": {"spread_in_%_of_r²SCAN's_distance": 1.3, "against_ZBL": "all stop the atoms closer together"}}, {"energy_eV": 100, "distance_Å": {"r²SCAN": 1.107, "LDA": 1.103, "PBE0": 1.108, "ωB97M-V": 1.11, "Hartree–Fock": 1.114, "MP2": 1.107, "CCSD(T)": 1.108, "ZBL": 1.169, "Kr–C": 1.134, "Molière": 1.202}, "formulas'_errors_in_%_of_r²SCAN's_distance": {"ZBL": 5.6, "Kr–C": 2.4, "Molière": 8.6}, "of_the_methods_but_Hartree–Fock": {"spread_in_%_of_r²SCAN's_distance": 0.7, "against_ZBL": "all stop the atoms closer together"}}, {"energy_eV": 300, "distance_Å": {"r²SCAN": 0.879, "LDA": 0.877, "PBE0": 0.879, "ωB97M-V": 0.88, "Hartree–Fock": 0.882, "MP2": 0.879, "CCSD(T)": 0.88, "ZBL": 0.902, "Kr–C": 0.882, "Molière": 0.952}, "formulas'_errors_in_%_of_r²SCAN's_distance": {"ZBL": 2.6, "Kr–C": 0.3, "Molière": 8.3}, "of_the_methods_but_Hartree–Fock": {"spread_in_%_of_r²SCAN's_distance": 0.4, "against_ZBL": "all stop the atoms closer together"}}, {"energy_eV": 1000, "distance_Å": {"r²SCAN": 0.633, "LDA": 0.632, "PBE0": 0.633, "ωB97M-V": 0.634, "Hartree–Fock": 0.634, "MP2": 0.633, "CCSD(T)": 0.633, "ZBL": 0.65, "Kr–C": 0.638, "Molière": 0.695}, "formulas'_errors_in_%_of_r²SCAN's_distance": {"ZBL": 2.6, "Kr–C": 0.7, "Molière": 9.7}, "of_the_methods_but_Hartree–Fock": {"spread_in_%_of_r²SCAN's_distance": 0.2, "against_ZBL": "all stop the atoms closer together"}}, {"energy_eV": 3000, "distance_Å": {"r²SCAN": 0.4578, "LDA": 0.4573, "PBE0": 0.4578, "ωB97M-V": 0.4579, "Hartree–Fock": 0.4582, "MP2": 0.4577, "CCSD(T)": 0.4577, "ZBL": 0.459, "Kr–C": 0.4524, "Molière": 0.4841}, "formulas'_errors_in_%_of_r²SCAN's_distance": {"ZBL": 0.3, "Kr–C": -1.2, "Molière": 5.7}, "of_the_methods_but_Hartree–Fock": {"spread_in_%_of_r²SCAN's_distance": 0.1, "against_ZBL": "all stop the atoms closer together"}}]}, "momentum_transfer_cross_section": {"about": "The classical scattering integral of 1 − cos θ over the impact area, at that energy in the centre-of-mass frame, by our own quadrature. A calculated curve counts only where it's positive, so the pair's attraction is left out. The nuclear stopping is the energy that the moving atom loses to one at rest, integrated over the impact area, and so is that area times half its loss in a head-on collision. It's for the elements' mean masses, and leaves out electronic stopping.", "values": [{"energy_eV": 100, "area_Å²": {"r²SCAN": 4.38, "LDA": 4.35, "PBE0": 4.39, "ωB97M-V": 4.4, "Hartree–Fock": 4.42, "MP2": 4.38, "CCSD(T)": 4.39, "ZBL": 5.0, "Kr–C": 4.66, "Molière": 5.17}, "formulas'_errors_in_%_of_r²SCAN's_area": {"ZBL": 14.1, "Kr–C": 6.4, "Molière": 18.0}, "nuclear_stopping": {"As on Pd": {"energy_in_the_laboratory_eV": 170, "eV_Å²": {"r²SCAN": 362.0, "ZBL": 413.0}}, "Pd on As": {"energy_in_the_laboratory_eV": 242, "eV_Å²": {"r²SCAN": 514.0, "ZBL": 587.0}}}}, {"energy_eV": 300, "area_Å²": {"r²SCAN": 2.87, "LDA": 2.86, "PBE0": 2.88, "ωB97M-V": 2.88, "Hartree–Fock": 2.89, "MP2": 2.87, "CCSD(T)": 2.88, "ZBL": 3.05, "Kr–C": 2.91, "Molière": 3.34}, "formulas'_errors_in_%_of_r²SCAN's_area": {"ZBL": 6.0, "Kr–C": 1.1, "Molière": 16.3}, "nuclear_stopping": {"As on Pd": {"energy_in_the_laboratory_eV": 511, "eV_Å²": {"r²SCAN": 713.0, "ZBL": 755.0}}, "Pd on As": {"energy_in_the_laboratory_eV": 726, "eV_Å²": {"r²SCAN": 1010.0, "ZBL": 1070.0}}}}, {"energy_eV": 1000, "area_Å²": {"r²SCAN": 1.57, "LDA": 1.57, "PBE0": 1.57, "ωB97M-V": 1.57, "Hartree–Fock": 1.58, "MP2": 1.57, "CCSD(T)": 1.57, "ZBL": 1.64, "Kr–C": 1.58, "Molière": 1.87}, "formulas'_errors_in_%_of_r²SCAN's_area": {"ZBL": 4.4, "Kr–C": 0.5, "Molière": 19.1}, "nuclear_stopping": {"As on Pd": {"energy_in_the_laboratory_eV": 1704, "eV_Å²": {"r²SCAN": 1300.0, "ZBL": 1360.0}}, "Pd on As": {"energy_in_the_laboratory_eV": 2420, "eV_Å²": {"r²SCAN": 1850.0, "ZBL": 1930.0}}}}, {"energy_eV": 3000, "area_Å²": {"r²SCAN": 0.832, "LDA": 0.83, "PBE0": 0.832, "ωB97M-V": 0.832, "Hartree–Fock": 0.833, "MP2": 0.832, "CCSD(T)": 0.832, "ZBL": 0.855, "Kr–C": 0.828, "Molière": 0.971}, "formulas'_errors_in_%_of_r²SCAN's_area": {"ZBL": 2.7, "Kr–C": -0.4, "Molière": 16.7}, "nuclear_stopping": {"As on Pd": {"energy_in_the_laboratory_eV": 5112, "eV_Å²": {"r²SCAN": 2060.0, "ZBL": 2120.0}}, "Pd on As": {"energy_in_the_laboratory_eV": 7261, "eV_Å²": {"r²SCAN": 2930.0, "ZBL": 3010.0}}}}]}, "electronic_states": {"about": "In r²SCAN. The screening is the energy as a share of the bare nuclei's repulsion. The spin is the excess of electrons with one spin over those with the other, or 2S. Where S² is well over S(S + 1), the determinant mixes several spin states, and its spin needn't be the true ground state's. Other methods' spins are given where their lowest configuration's differs. A dipole is positive if the second atom's end is. The next configuration's energy is over the lowest's, and is given only where one that was run lies within 1 eV. It has to differ in its numbers of σ, π, δ or φ electrons, or of doubly filled orbitals.", "values": [{"distance_Å": 0.3, "screening": 0.129, "electrons": "30 σ, 35 π, 12 δ, 2 φ", "S²": 1.76, "highest_filled_level_eV": -5.23, "dipole_D": -1.98, "next_configuration_eV": 0.75, "starts_tried": 14}, {"distance_Å": 0.35, "screening": 0.1, "electrons": "30 σ, 36 π, 12 δ, 1 φ", "S²": 0.75, "highest_filled_level_eV": -1.48, "dipole_D": -1.14, "starts_tried": 9}, {"distance_Å": 0.4, "screening": 0.0804, "electrons": "31 σ, 36 π, 12 δ", "S²": 0.75, "highest_filled_level_eV": -2.73, "dipole_D": -0.85, "starts_tried": 8}, {"distance_Å": 0.45, "screening": 0.0651, "electrons": "31 σ, 36 π, 12 δ", "S²": 0.76, "highest_filled_level_eV": -5.89, "dipole_D": -0.3, "starts_tried": 7}, {"distance_Å": 0.5, "screening": 0.0514, "electrons": "32 σ, 35 π, 12 δ", "S²": 0.76, "highest_filled_level_eV": -5.64, "dipole_D": -1.58, "next_configuration_eV": 0.74, "starts_tried": 6}, {"distance_Å": 0.6, "screening": 0.0331, "electrons": "32 σ, 35 π, 12 δ", "S²": 0.76, "highest_filled_level_eV": -4.83, "dipole_D": -1.82, "starts_tried": 6}, {"distance_Å": 0.7, "screening": 0.0226, "electrons": "32 σ, 35 π, 12 δ", "S²": 0.76, "highest_filled_level_eV": -5.05, "dipole_D": -2.18, "starts_tried": 6}, {"distance_Å": 0.8, "screening": 0.0159, "electrons": "32 σ, 35 π, 12 δ", "S²": 0.76, "highest_filled_level_eV": -5.59, "dipole_D": -1.85, "next_configuration_eV": 0.58, "starts_tried": 6}, {"distance_Å": 0.9, "screening": 0.0112, "electrons": "32 σ, 35 π, 12 δ", "S²": 0.75, "highest_filled_level_eV": -5.42, "dipole_D": -0.73, "next_configuration_eV": 0.75, "starts_tried": 12}, {"screening": 0.00775, "electrons": "33 σ, 34 π, 12 δ", "spin": 3, "S²": 3.76, "highest_filled_level_eV": -4.83, "dipole_D": -1.67, "next_configuration_eV": 0.44, "starts_tried": 14}, {"distance_Å": 1.1, "screening": 0.00521, "electrons": "33 σ, 34 π, 12 δ", "spin": 3, "S²": 3.76, "highest_filled_level_eV": -5.21, "dipole_D": -1.08, "starts_tried": 12}, {"distance_Å": 1.2, "screening": 0.00346, "electrons": "33 σ, 34 π, 12 δ", "spin": 3, "S²": 3.76, "highest_filled_level_eV": -5.1, "dipole_D": -0.52, "next_configuration_eV": 0.86, "starts_tried": 11}, {"distance_Å": 1.3, "screening": 0.00227, "electrons": "33 σ, 34 π, 12 δ", "spin": 3, "S²": 3.76, "highest_filled_level_eV": -4.97, "dipole_D": 0.01, "next_configuration_eV": 0.47, "starts_tried": 12}, {"distance_Å": 1.4, "screening": 0.00145, "electrons": "33 σ, 34 π, 12 δ", "spin": 3, "S²": 3.76, "highest_filled_level_eV": -4.89, "dipole_D": 0.45, "next_configuration_eV": 0.2, "starts_tried": 13}, {"distance_Å": 1.5, "screening": 0.000891, "electrons": "33 σ, 34 π, 12 δ", "spin": 3, "S²": 3.76, "highest_filled_level_eV": -4.85, "dipole_D": 0.81, "next_configuration_eV": 0.03, "starts_tried": 16}, {"distance_Å": 1.6, "screening": 0.000497, "electrons": "34 σ, 33 π, 12 δ", "S²": 0.76, "highest_filled_level_eV": -4.77, "dipole_D": 0.42, "spin_in_other_methods": {"PBE0": 3, "ωB97M-V": 3, "Hartree–Fock": 3}, "next_configuration_eV": 0.06, "starts_tried": 16}, {"distance_Å": 1.8, "screening": 4.05e-05, "electrons": "34 σ, 33 π, 12 δ", "S²": 0.76, "highest_filled_level_eV": -4.86, "dipole_D": 0.83, "spin_in_other_methods": {"PBE0": 3, "ωB97M-V": 3, "Hartree–Fock": 3}, "next_configuration_eV": 0.07, "starts_tried": 16}, {"distance_Å": 2.0, "screening": -0.000158, "electrons": "33 σ, 34 π, 12 δ", "spin": 3, "S²": 3.76, "highest_filled_level_eV": -4.96, "dipole_D": 1.94, "next_configuration_eV": 0.05, "starts_tried": 17}, {"distance_Å": 2.2, "screening": -0.000233, "electrons": "33 σ, 34 π, 12 δ", "spin": 3, "S²": 3.76, "highest_filled_level_eV": -5.07, "dipole_D": 2.08, "next_configuration_eV": 0.24, "starts_tried": 16}]}, "convergence_with_the_basis": [{"distance_Å": 0.45, "r²SCAN_eV": {"double_zeta": 3195.9, "triple_zeta": 3162.9, "quadruple_zeta": 3158.5}, "triple_over_quadruple_in_%": 0.1}, {"distance_Å": 0.9, "r²SCAN_eV": {"double_zeta": 274.6, "triple_zeta": 272.2, "quadruple_zeta": 271.1}, "triple_over_quadruple_in_%": 0.4}, {"distance_Å": 1.3, "r²SCAN_eV": {"double_zeta": 38.55, "triple_zeta": 38.14, "quadruple_zeta": 38.03}, "triple_over_quadruple_in_%": 0.3}, {"distance_Å": 1.6, "r²SCAN_eV": {"double_zeta": 6.933, "triple_zeta": 6.787, "quadruple_zeta": 6.734}, "triple_over_quadruple_in_%": 0.8}], "against_VASP": {"about": "How close VASP's PAW files can come. These are other runs than those above: r²SCAN without spin and with Fermi smearing of 0.3 eV, for the pair and its atoms, so that both codes treat spin and occupations alike. The values are free energies. VASP had its PBE-made files, a cubic box of 11 Å and the stated cutoff. Its error is against PySCF with all electrons, and includes those of its frozen cores, its overlapping spheres, its cutoff and its box, and that of PySCF's basis. The box's reached 3.5% in tests with Cs, at 3 eV. VASP's error is given as a percentage only where the all-electron repulsion is over 3 eV. A null is a run that didn't converge or finish, as VASP's may not where its spheres overlap far.", "values": [{"distance_Å": 1.0, "all_electrons_eV": 168.5, "VASP_eV": {"As and Pd at 400 eV": 80.14, "As_d and Pd_pv at 400 eV": 139.9, "As_sv_GW and Pd_sv_GW at 900 eV": 173.4}, "error_in_%": {"As and Pd at 400 eV": -52.4, "As_d and Pd_pv at 400 eV": -17.0, "As_sv_GW and Pd_sv_GW at 900 eV": 2.9}}, {"distance_Å": 1.1, "all_electrons_eV": 102.9, "VASP_eV": {"As and Pd at 400 eV": 55.7, "As_d and Pd_pv at 400 eV": 78.03, "As_sv_GW and Pd_sv_GW at 900 eV": 101.6}, "error_in_%": {"As and Pd at 400 eV": -45.9, "As_d and Pd_pv at 400 eV": -24.2, "As_sv_GW and Pd_sv_GW at 900 eV": -1.3}}, {"distance_Å": 1.2, "all_electrons_eV": 62.39, "VASP_eV": {"As and Pd at 400 eV": 39.01, "As_d and Pd_pv at 400 eV": 44.9, "As_sv_GW and Pd_sv_GW at 900 eV": 61.26}, "error_in_%": {"As and Pd at 400 eV": -37.5, "As_d and Pd_pv at 400 eV": -28.0, "As_sv_GW and Pd_sv_GW at 900 eV": -1.8}}, {"distance_Å": 1.3, "all_electrons_eV": 37.35, "VASP_eV": {"As and Pd at 400 eV": 26.87, "As_d and Pd_pv at 400 eV": 27.06, "As_sv_GW and Pd_sv_GW at 900 eV": 37.04}, "error_in_%": {"As and Pd at 400 eV": -28.1, "As_d and Pd_pv at 400 eV": -27.5, "As_sv_GW and Pd_sv_GW at 900 eV": -0.8}}, {"distance_Å": 1.4, "all_electrons_eV": 21.71, "VASP_eV": {"As and Pd at 400 eV": 17.5, "As_d and Pd_pv at 400 eV": 16.68, "As_sv_GW and Pd_sv_GW at 900 eV": 21.73}, "error_in_%": {"As and Pd at 400 eV": -19.4, "As_d and Pd_pv at 400 eV": -23.2, "As_sv_GW and Pd_sv_GW at 900 eV": 0.1}}, {"distance_Å": 1.5, "all_electrons_eV": 11.86, "VASP_eV": {"As and Pd at 400 eV": 10.29, "As_d and Pd_pv at 400 eV": 9.934, "As_sv_GW and Pd_sv_GW at 900 eV": 11.91}, "error_in_%": {"As and Pd at 400 eV": -13.2, "As_d and Pd_pv at 400 eV": -16.2, "As_sv_GW and Pd_sv_GW at 900 eV": 0.5}}, {"distance_Å": 1.6, "all_electrons_eV": 5.634, "VASP_eV": {"As and Pd at 400 eV": 5.053, "As_d and Pd_pv at 400 eV": 5.193, "As_sv_GW and Pd_sv_GW at 900 eV": 5.661}, "error_in_%": {"As and Pd at 400 eV": -10.3, "As_d and Pd_pv at 400 eV": -7.8, "As_sv_GW and Pd_sv_GW at 900 eV": 0.5}}, {"distance_Å": 1.8, "all_electrons_eV": -0.669, "VASP_eV": {"As and Pd at 400 eV": -0.807, "As_d and Pd_pv at 400 eV": -0.555, "As_sv_GW and Pd_sv_GW at 900 eV": -0.672}}, {"distance_Å": 2.0, "all_electrons_eV": -2.857, "VASP_eV": {"As and Pd at 400 eV": -2.943, "As_d and Pd_pv at 400 eV": -2.853, "As_sv_GW and Pd_sv_GW at 900 eV": -2.861}}, {"distance_Å": 2.2, "all_electrons_eV": -3.305, "VASP_eV": {"As and Pd at 400 eV": -3.37, "As_d and Pd_pv at 400 eV": -3.322, "As_sv_GW and Pd_sv_GW at 900 eV": -3.309}}]}, "run_times": ["a free atom's levels in PySCF, in r²SCAN and then Hartree–Fock, to choose its frozen core, 2 runs (1 atoms): 3 to 4 s each on 16 vCPUs (AMD EPYC, Intel Xeon).", "all-electron runs of a free atom in PySCF: a search of its configurations in r²SCAN, and then LDA, PBE0, ωB97M-V, Hartree–Fock, MP2 and CCSD(T), 2 runs (1 atoms): 27 to 96 s each on 16 vCPUs (AMD EPYC, Intel Xeon).", "all-electron runs of the pair at each distance in PySCF: a search of its configurations in r²SCAN, and then LDA, PBE0, ωB97M-V, Hartree–Fock, MP2 and CCSD(T) (2 atoms): 2,631 s on 32 vCPUs (AMD EPYC).", "a search of the pair's configurations, in all-electron Hartree–Fock in PySCF (2 atoms): 1,073 s on 16 vCPUs (AMD EPYC).", "all-electron runs of a free atom in PySCF, from each high-spin filling of its s and d orbitals: r²SCAN, LDA, PBE0, ωB97M-V, Hartree–Fock, MP2 and CCSD(T) (1 atoms): 70 s on 16 vCPUs (AMD EPYC).", "all-electron r²SCAN single points without spin in PySCF, of the pair and its atoms (2 atoms): 158 s on 16 vCPUs (AMD EPYC)."]}